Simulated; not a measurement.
{"formula": "Rb2NaNpO4", "space_group": "P2/m", "property": "relaxed structure and formation energy", "method": {"name": "r²SCAN", "program": "dft", "known_error": "On compounds of Pa to Cm in our tests, with or without rVV10, it missed over 50 measured formation enthalpies by 0.07 to 0.08 eV per atom and 147 volumes by 2.2% on average."}, "notes": ["A learned potential took the relaxation's first steps, and DFT finished it. No distortion of lower symmetry was looked for, except any that an order of spins or orbitals brings, so the crystal may be unstable against one.", "The values with spin–orbit coupling rest on a further run, with no atom moved and the spins started along c. All the others leave it out. With Pa to Cm we haven't tested the coupling's effect on the formation energy against measurement, and it can differ much between functionals and between programs.", "The hull is built from a list of measured and predicted phases of these elements, in the same method. Most of those were relaxed by a learned potential and then loosely by DFT, which in a few left the potential's cell as it was.", "In our tests the cohesive energies of Th to Cm missed by up to 1 eV per atom.", "A label such as Rb1 counts that element's sites, in the structure's order.", "The formation energy is relative to bcc Rb, bcc Na, α-Np and O₂ molecules.", "Our list of phases has no other structure of this formula, so none was compared.", "A partly filled 5f shell has several states in r²SCAN, and a calculation can end in one that is up to 0.1 eV per atom above the lowest, with another gap and another ranking of the magnetic orders.", "The moments on neptunium are the spins alone, without the orbital moment, which opposes the spin and is usually as large or larger. The real moments on neptunium, and their order, may be quite different, or they may vanish.", "Neptunium has no stable isotope, so this crystal is radioactive.", "With spin–orbit coupling a gap in r²SCAN is usually too narrow, so it needn't be nearer the real one than the gap without.", "r²SCAN can choose the wrong magnetic order, or give one to a crystal that really has none."], "caution": "Some of these results are doubtful; see the notes after them.", "values": {"formation_energy_eV_per_atom": -2.441, "energy_above_hull_meV_per_atom": 0, "cohesive_energy_eV_per_atom": 4.73, "band_gap_eV": 1.25, "gap_is_direct": false, "least_direct_gap_eV": 1.32, "density_g_per_cm3": 5.99, "volume_Å3_per_atom": 17.14, "magnetic_order": "ferromagnetic", "kind_of_order_is_decided_in_this_method": false, "net_moment_μB_per_formula_unit": 2.0, "formation_energy_with_spin_orbit_eV_per_atom": -2.458, "band_gap_with_spin_orbit_eV": 1.13, "dimensions_of_bonding": 3, "is_polar": false, "nearest_neighbours_Å": {"Np–O": 1.98, "Na–O": 2.43, "Rb–O": 2.77}, "neighbours": {"Rb1": "6 O (4 at 2.93 and 2 at 3.16 Å) [RbO₆ octahedron, angles 75 to 105°]", "Rb2": "6 O (2 at 2.77 and 4 at 2.81 Å)", "Na": "6 O (2 at 2.43 and 4 at 2.51 Å) [NaO₆ octahedron, angles 75 to 105°]", "Np": "6 O (2 at 1.98 and 4 at 2.30 Å, the nearest two 180° apart) [NpO₆ octahedron, uneven bonds, angles 79 to 101°]", "O1": "1 Np at 1.98 Å, 2 Na at 2.51 Å and 3 Rb (2 at 2.81 and 1 at 3.16 Å)", "O2": "2 Np at 2.30 Å, 1 Na at 2.43 Å and 3 Rb (1 at 2.77 and 2 at 2.93 Å)"}, "shortest_distances_of_other_pairs_Å": {"Rb–Rb": 3.49, "Na–Np": 3.49, "Na–Na": 3.56, "Np–Np": 3.56, "Rb–Na": 3.77, "Rb–Np": 3.77}, "lowest_mixture_of_other_formulas": [{"formula": "Rb5NpO5", "space_group": "C2/m", "share_of_atoms": 0.458, "formation_energy_eV_per_atom": -2.091, "structure_is_from": "Alexandria"}, {"formula": "Na3NpO4", "space_group": "Fmmm", "share_of_atoms": 0.333, "formation_energy_eV_per_atom": -2.541}, {"formula": "Rb2NpO4", "space_group": "I4/mmm", "share_of_atoms": 0.146, "formation_energy_eV_per_atom": -2.708, "structure_is_from": "the Materials Project"}, {"formula": "NpO2", "space_group": "Fm-3m", "share_of_atoms": 0.062, "formation_energy_eV_per_atom": -3.689, "structure_is_from": "the Materials Project"}], "energy_above_that_mixture_meV_per_atom": -10}, "structure": {"cell": {"a": 5.994, "b": 3.565, "c": 6.73, "beta": 107.53}, "sites": [["Rb", "1a", 0, 0, 0], ["Rb", "1e", 0.5, 0.5, 0], ["Na", "1f", 0, 0.5, 0.5], ["Np", "1g", 0.5, 0, 0.5], ["O", "2m", 0.2862, 0, 0.675], ["O", "2n", 0.2937, 0.5, 0.3175]], "relaxed_in": "r²SCAN", "before_relaxation": {"source": "a calculated one from the Alexandria database", "space_group": "P2/m", "cell": {"a": 6.109, "b": 3.571, "c": 6.802, "beta": 107.92}, "sites": [["Rb", "1a", 0, 0, 0], ["Rb", "1e", 0.5, 0.5, 0], ["Na", "1f", 0, 0.5, 0.5], ["Np", "1g", 0.5, 0, 0.5], ["O", "2m", 0.2884, 0, 0.6746], ["O", "2n", 0.2984, 0.5, 0.318]]}}, "notes_on_the_results": {"notes": ["Through its 6 O, Na shares edges with 2 Na and 4 Np. Through its 6 O, Np shares edges with 4 Na and 2 Np. That count leaves out Rb.", "The magnetic order is undecided, since the lowest states are too close to rank with confidence.", "The band gap is indirect, from the zone-boundary point k = (0.5, 0, −0.5) to a point near k = (0, 0.3, 0.04). Both edges of the gap belong to the majority spin. The least direct gap within one spin lies at the zone-boundary point k = (0, 0, 0.5). r²SCAN puts the filled 5f levels of neptunium too high and the empty ones too low, so the real gap may be much wider than r²SCAN's, as it was by 1.5 to 2 eV in our tests of three dioxides. Here k is in the reciprocal axes of the conventional cell."]}, "run_times": {"relaxation_and_ground_state": ["The learned potential PET-OMat, first guess at the structure, which DFT may not use (8 atoms): 11 s on 4 vCPUs (AMD EPYC).", "r²SCAN single point, 13 runs: from 13 s (8 atoms, 72 k-points, light settings) to 56 s (16 atoms, 40 k-points, spin-polarised, light settings) on 4 vCPUs (Intel Xeon), summing to 7.3 min.", "r²SCAN single point, 13 runs (spin-polarised): from 18 s (16 atoms, 36 k-points, light settings) to 45 s (32 atoms, 18 k-points, light settings) on 16 vCPUs (Intel Xeon), summing to 5.9 min.", "r²SCAN relaxation (8 atoms, 72 k-points, spin-polarised, 7 steps): 32 s on 16 vCPUs (Intel Xeon).", "r²SCAN single point with band energies, 2 runs (8 atoms, 288 k-points, spin-polarised): 13 s (bands at 51 k-points) and 47 s (bands at 138 k-points) on 16 vCPUs.", "r²SCAN single point with band energies (8 atoms, 50 k-points, bands at 19 k-points, spin-polarised): 36 s on 4 vCPUs (Intel Xeon).", "r²SCAN+SOC single point with band energies, 2 runs (8 atoms, 50 k-points): 18 s (bands at 19 k-points) and 1.9 min (with a search for the band edges over many further k-points) on 16 vCPUs.", "Together these used 3.1 vCPU-hours."]}}